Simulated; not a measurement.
{"formula": "PdPt3Zn7", "space_group": "Cmcm", "property": "optical response and colour of a metal", "method": {"name": "r²SCAN", "program": "dft", "known_error": "In our tests on 21 metals, its reflectance near 633 nm missed the measured one by 4 percentage points in the median, but by 19 to 28 in copper, TiN and AuAl₂, and in an earlier test by 38 in VN."}, "notes": ["The spectrum is that of independent particles, without local fields or spin–orbit coupling. The free electrons' damping isn't calculated, but taken as 0.1 eV. The transitions between bands are smeared by 0.1 eV, and their lifetimes, which would smooth peaks and dips, are left out.", "A reflectance is a flat surface's at normal incidence, and the colour is that of its mirror reflection in daylight. They and ε are means over polarisations. The film is free-standing and has that mean ε, and the sunlight is AM1.5G. The sphere is far smaller than the wavelength, and a value for a range is a mean over photon energy.", "The lowest plasmon is taken as the first energy at which ε₁ rises through zero with an ε₂ under 2, or under 5 if that zero is sharp. The strongest peak of energy loss can lie far higher. Over 8 eV ε₁ often grazes zero, so the plasmon can be many eV wide, and another zero could have counted. Its energy hasn't been tested against measurement."], "values": {"unscreened_plasma_energy_of_free_electrons_eV": 5.03, "least_unscreened_plasma_energy_over_polarisations_eV": 4.73, "polarisation_of_plasmon_and_onset": "along a", "lowest_plasmon_eV": 12.19, "interband_onset_eV": null, "reflectance_percent": {"450 nm": 49, "550 nm": 59, "633 nm": 60, "650 nm": 61}, "permittivity_at_633_nm": {"ε1": -7.5, "ε2": 13}, "interband_ε2": {"0.5 eV": 103, "0.75 eV": 66, "1 eV": 38, "1.25 eV": 25, "1.5 eV": 16, "2 eV": 12, "3 eV": 9.1, "5 eV": 7.7}, "plasmonic_quality_−ε1/ε2_at_633_nm": 0.6, "colour_CIELAB": {"L*": 81, "a*": -1, "b*": 9, "C*": 9}, "sunlight_absorbed_by_an_opaque_piece_percent": 34, "daylight_through_a_10_nm_film_percent": 36, "width_of_hyperbolic_range_eV": 0.0, "absorption_of_a_small_sphere_in_water_um2_per_um3": {"400 to 700 nm": 22, "700 to 1350 nm": 5.5}, "mean_interband_ε2_from_800_to_2500_nm": 45}, "structure": {"cell": {"a": 2.8, "b": 21.867, "c": 10.659}, "sites": [["Pd", "4c", 0, 0.0896, 0.25], ["Pt", "4c", 0, 0.229, 0.25], ["Pt", "8f", 0, 0.0861, 0.5464], ["Zn", "4c", 0, 0.406, 0.25], ["Zn", "8f", 0, 0.2012, 0.607], ["Zn", "8f", 0, 0.3395, 0.5971], ["Zn", "8f", 0, 0.4861, 0.6171]], "relaxed_in": "r²SCAN", "starting_structure": "a calculated one from the Alexandria database"}, "ground_state": {"method": "r²SCAN", "program": "dft", "energy_above_hull_meV_per_atom": 46, "magnetic_order": "none"}, "notes_on_the_results": {"notes": ["The free electrons' plasma energy is 5.03 eV (5.4 along a, 4.7 along b and 4.9 along c). The plasmon is given for light polarised along a, where the crystal conducts best. That polarisation's ε₁ first rises through zero at 1.65 eV, but with an ε₂ of 9.2 that is too damped to count as a plasmon. The lowest zero that is sharp, or has little loss, is the plasmon at 12.19 eV.", "For light polarised along a, the ε₂ of the transitions between bands is already over 1 at 0.3 eV, the lowest energy that is looked at, so no onset is given. A clear window, in which it stays under 1 just above the plasmon, is looked for only where the plasmon lies under 5 eV.", "At 633 nm, by axis, ε is 4.6 + 11i along a, −13 + 15i along b and −14 + 12i along c. Depending on the polarisation, it reflects 38% along a, 70% along b and 73% along c, a contrast of 35 points.", "The absorption of a small sphere of it in water has no strong, clear peak between 0.5 and 5 eV, but rises to 66 μm² per μm³ by 5 eV. The sphere's plasmon needs ε₁ near −3.5 and a small ε₂.", "From 1.65 eV to 4.49 eV, ε₁ is negative for one polarisation and positive for another. But to count as hyperbolic it has to be larger in size than ε₂ in both, and no such range is 0.05 eV wide. Within that stretch it comes nearest at 2.36 eV, where ε is 5.7 + 12i along a, −9.1 + 8.3i along b and −7.9 + 9.9i along c."]}, "run_times": {"this_property": ["r²SCAN single point with independent-particle optics (22 atoms, 180 k-points, 90-point k-mesh for the optics, 302 bands, k·p interpolation between the k-points): 2.8 min on 16 vCPUs (Intel Xeon)."]}}